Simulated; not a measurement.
{"formula": "SrCuMnSe3", "space_group": "Cmcm", "property": "Bader charges", "method": {"name": "r²SCAN, with Bader's analysis of the density", "program": "our DFT code", "known_error": "In our tests on over 100 crystals, our DFT code's and VASP's mean charges of an element differed by 0.01 e in the median, and by about 0.3 e at most, in perchlorates, where our DFT code's match a calculation with all the electrons."}, "notes": ["Sites are numbered by element in the order of the structure's list, and are given only where an element's atoms differ by 0.05 e or more.", "A Bader charge is not an oxidation state: in a salt it's usually smaller, and in an alloy it also counts how the atoms share the space.", "Our own script averages the atoms' charges, and gives any maximum of the density on a bond between two like atoms of a non-metal or metalloid to those atoms.", "Electrons between the atoms, as in an electride, count as an atom's unless the density has a maximum there.", "The remaining notes are on the crystal's structure and ground state.", "Without a U, r²SCAN can turn an insulating sulfide or selenide with moments into a metal, as r²SCAN did GaV₄S₈ in our tests, though most such metals had no gap in HSE06 either.", "r²SCAN can give a metal moments that are too large, or that the real one lacks, and can choose the wrong order."], "values": {"mean_charges_e": {"Sr": 1.51, "Cu": 0.38, "Mn": 1.21, "Se": -1.03}, "charges_of_unlike_sites_e": {"Se1": -0.98, "Se2": -1.06}, "mean_basin_volumes_Å3": {"Sr": 18.9, "Cu": 13.2, "Mn": 11.9, "Se": 29.1}}, "structure": {"cell": {"a": 3.98, "b": 13.254, "c": 9.942}, "sites": [["Sr", "4c", 0, 0.2475, 0.25], ["Cu", "4c", 0, 0.5345, 0.25], ["Mn", "4a", 0, 0, 0], ["Se", "4c", 0, 0.9319, 0.25], ["Se", "8f", 0, 0.3655, 0.5479]], "relaxed_in": "r²SCAN", "starting_structure": "a calculated one from the Alexandria database"}, "ground_state": {"method": "r²SCAN", "program": "our DFT code", "energy_above_hull_meV_per_atom": 63, "magnetic_order": "ferromagnetic"}, "run_times": {"this_property": ["Our DFT code, r²SCAN single point with Bader charges (12 atoms, 640 k-points, spin-polarised): 76 s on 16 vCPUs (AMD EPYC)."]}}